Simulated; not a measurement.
{"formula": "Ca2Ir2Sn3", "space_group": "C2/m", "property": "plasma frequency and Fermi velocity", "method": {"name": "r²SCAN", "program": "The DFT code and BoltzTraP2 26.3.1", "known_error": "In our tests on 28 metals, its plasma frequencies missed the measured ones by 13% in the median and were mostly too high, most of all in the magnets Fe and FeSn, at 1.7 and 2.6 times the measured."}, "notes": ["BoltzTraP2 interpolated the bands from 1009 irreducible k-points. The sums over the Fermi surface are at 300 K, without spin–orbit coupling. The plasma frequency is Drude's, unscreened. All electrons are taken to have one mean free path λ, which isn't calculated. Correlations that make electrons heavier are left out."], "structure": {"cell": {"a": 10.737, "b": 4.322, "c": 7.488, "beta": 115.5}, "sites": [["Ca", "4i", 0.3487, 0, 0.2105], ["Ir", "4i", 0.3714, 0, 0.7874], ["Sn", "2a", 0, 0, 0], ["Sn", "4i", 0.1323, 0, 0.4531]], "relaxed_in": "r²SCAN", "starting_structure": "a calculated one from the Alexandria database"}, "values": {"plasma_frequency_eV": 3.87, "rms_fermi_velocity_1e5_m_per_s": 6.03, "resistivity_times_mean_free_path_1e-16_ohm_m2": 21.1, "lowest_plasma_frequency_eV": 3.32, "highest_plasma_frequency_eV": 4.3, "resistivity_times_mean_free_path_along_best_axis_1e-16_ohm_m2": 18.3, "resistivity_times_mean_free_path_along_worst_axis_1e-16_ohm_m2": 29.7}, "ground_state": {"method": "r²SCAN", "program": "dft", "energy_above_hull_meV_per_atom": 58, "magnetic_order": "none"}, "notes_on_the_results": {"notes": ["The plasma frequency is 4.30 eV along b, 3.94 at 17° from [101] and 3.32 at 5° from [10−1], with a root mean square of 3.87. On their own k-mesh, these sums have 0.35 states per eV and atom at the Fermi level.", "The resistivity times λ is 18.3 × 10⁻¹⁶ Ω m² at 11° from [101], 18.5 along b and 29.7 at 11° from [10−1], with a harmonic mean of 21.1."]}, "run_times": {"this_property": ["r²SCAN single point with band energies, 5 runs (7 atoms, 288 k-points): from 11 s (bands at 137 k-points) to 20 s (bands at 1,009 k-points) on 16 vCPUs (Intel Xeon), summing to 77 s.", "BoltzTraP2, band interpolation and Boltzmann transport, 3 runs (7 atoms, 4 bands): from 5 s (137 irreducible k-points) to 8 s (1,009 irreducible k-points) on 4 vCPUs (AMD EPYC), summing to 18 s.", "Together these used 22 vCPU-minutes."]}}